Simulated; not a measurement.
{"formula": "BaSr3Te4", "space_group": "Pm-3m", "property": "orbital make-up of the electronic states", "method": {"name": "r²SCAN+rVV10, with Löwdin's projections of the states", "program": "our DFT code", "known_error": "In our tests on 61 crystals, our DFT code and VASP agreed within 0.05 eV on a centre and 1 point on a share nine times in ten, but another choice of orbitals often changes a share by 10 to 60% of itself, and typically moves a centre by 0.1 eV, or by 0.3 for an early metal's d and 0.7 for a metal's p."}, "notes": ["Our DFT code projects the states on free atoms' orbitals, made orthogonal by Löwdin's method, and our own script averages over energy, so counts and shares are approximate.", "A shell's centre is the mean energy of the middle 80% of its filled states, over all its element's atoms, and its marks are the means around their 10% and 90% points. Its count includes its share of the bonds, so a formally empty shell has one too.", "Energies are from the valence-band top, and states are counted down to −17 eV. A shell may have gaps between its marks, so its centre is a mean and needn't be a level. Weight in a distant band can pull a mark far out, and the centre too.", "The shares of the highest filled and the lowest empty state are means over any states that are degenerate with them. Those within 0.3 eV can differ, since a flatter band nearby can outweigh that state.", "The rest of the states lies in shells that aren't named, such as most elements' outer s, or in no orbital, as between the atoms. Most metals' empty p shells aren't projected on, so their neighbours' counts and shares take in part of that weight.", "The empty d shells of Ba and Sr are projected on for the shares, and not for the counts.", "The d shells of Ba and Sr are wide enough to take in part of the neighbours' states, so their weight in the filled states can be too high.", "These states are calculated without spin–orbit coupling, which would split Ba 5p and Te 5p.", "The remaining notes are on the crystal's structure and ground state.", "The gap in r²SCAN+rVV10 is typically 20 to 30% too narrow, by our tests.", "With spin–orbit coupling a gap in r²SCAN+rVV10 is usually too narrow, so it needn't be nearer the real one than the gap without."], "values": {"filled_shells": {"Ba 5p": {"electrons_per_atom": 6.0, "centre_eV": -12.36, "lower_mark_eV": -12.4, "upper_mark_eV": -11.4}, "Te 5s": {"electrons_per_atom": 1.8, "centre_eV": -9.6, "lower_mark_eV": -10.0, "upper_mark_eV": -9.4}, "Te 5p": {"electrons_per_atom": 5.4, "centre_eV": -1.22, "lower_mark_eV": -2.1, "upper_mark_eV": -0.6}}, "shares_within_0.3_eV_of_the_valence_band_top_percent": {"Te 5p": 91, "Sr 4d": 5, "Ba 5d": 2, "the rest": 2}, "shares_within_0.3_eV_of_the_conduction_band_bottom_percent": {"Sr 4d": 65, "Ba 5d": 29, "Te 5p": 3, "the rest": 3}, "shares_of_the_highest_filled_state_percent": {"Te 5p": 98, "the rest": 2}, "shares_of_the_lowest_empty_state_percent": {"Sr 4d": 68, "Ba 5d": 29, "the rest": 3}}, "structure": {"cell": {"a": 6.766}, "sites": [["Ba", "1a", 0, 0, 0], ["Sr", "3c", 0, 0.5, 0.5], ["Te", "1b", 0.5, 0.5, 0.5], ["Te", "3d", 0.5, 0, 0]], "relaxed_in": "r²SCAN+rVV10", "starting_structure": "a calculated one from the Alexandria database"}, "ground_state": {"method": "r²SCAN+rVV10", "program": "our DFT code", "energy_above_hull_meV_per_atom": 20, "magnetic_order": "none"}, "notes_on_the_results": {"notes": ["The highest energy at which Ba 5p holds most of the states is −12.27 eV, and the next band begins 2.15 eV above that."]}, "run_times": {"this_property": ["Our DFT code, r²SCAN+rVV10 single point with density of states, 2 runs (8 atoms, 4×4×4 k-mesh, 8×8×8 k-mesh for the density of states): 9 to 11 s each on 16 vCPUs (AMD EPYC).", "Of these, the runs added for the analysis of the shells (methods run: r²SCAN+rVV10) used 2.9 vCPU-minutes.", "Of these, the runs added for the analysis of the band edges (methods run: r²SCAN+rVV10) used 2.4 vCPU-minutes.", "A calculation may also rest on runs that weren't added for it."]}}